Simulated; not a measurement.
{"material": "amorphous La₇₆Ba₁₈Hf₆ oxide", "nominal_atomic_percent": {"Ba": 7.38, "Hf": 2.46, "La": 31.15, "O": 59.02}, "how_its_cells_were_made": "The learned potential PET-MAD-S 1.6 cooled 6 melts of about 100 atoms (starting temperature 3800 to 4000 K) at 84 to 87 K/ps, with its pressure corrected to DFT's, to 45% of their starting temperature, and then to 300 K in a few ps. VASP, in r²SCAN+rVV10 without spin, then relaxed each glass's atoms and volume at 0 K. Springs kept the hot anions from pairing. So fast a quench leaves more disorder than a real glass has, and the composition may really crystallise or unmix.", "cell": "Number 5 of 6. One cell's values scatter about the glass's.", "atoms_in_the_cell": {"Ba": 8, "Hf": 2, "La": 32, "O": 60}, "structure": {"method": "A learned potential's quench, last relaxed in r²SCAN+rVV10 by our DFT code.", "cubic_cell_side_angstrom": 12.311, "positions_angstrom": {"Ba": [[1.68, 8.39, 6.64], [3.94, 7.12, 10.01], [7.47, 4.48, 2.03], [9.86, 1.8, 3.08], [10.37, 7.05, 1.14], [3.35, 4.66, 7.02], [0.41, 7.17, 10.84], [8.63, 5.03, 9.91]], "Hf": [[9.19, 8.37, 10.28], [11.17, 10.11, 3.64]], "La": [[10.05, 8.59, 7.06], [6.19, 2.12, 8.73], [7.55, 8.45, 4.14], [0.73, 6.66, 3.6], [5.93, 12.22, 2.4], [1.86, 12.07, 3.2], [9.73, 2.48, 7.35], [3.04, 1.16, 11.8], [12.0, 5.4, 7.89], [9.9, 5.58, 4.66], [12.14, 0.74, 0.42], [2.8, 9.82, 0.45], [0.51, 2.03, 9.24], [3.52, 2.78, 3.09], [2.64, 10.86, 9.1], [8.69, 11.77, 8.89], [0.67, 4.0, 1.15], [6.81, 6.3, 7.28], [9.05, 10.84, 0.75], [5.02, 3.82, 12.06], [4.14, 6.0, 2.87], [12.28, 11.95, 6.49], [5.83, 10.51, 10.9], [4.21, 9.43, 4.31], [0.39, 3.1, 5.01], [5.87, 9.96, 7.28], [6.55, 7.89, 0.82], [11.83, 10.63, 10.2], [3.55, 0.66, 6.29], [8.96, 1.98, 11.74], [6.78, 2.8, 5.28], [8.42, 11.73, 5.2]], "O": [[7.99, 7.64, 8.73], [5.41, 4.21, 3.72], [8.63, 7.19, 5.81], [10.61, 6.99, 9.36], [10.07, 9.8, 8.98], [8.19, 0.61, 1.08], [10.91, 4.22, 6.2], [11.69, 4.7, 3.3], [4.13, 0.71, 3.98], [0.75, 10.44, 4.43], [8.13, 10.07, 10.78], [1.18, 2.07, 2.45], [0.59, 10.14, 8.03], [11.36, 8.23, 3.13], [1.01, 0.08, 10.57], [8.36, 6.78, 2.67], [4.48, 2.35, 10.34], [3.67, 10.6, 6.54], [10.93, 3.67, 9.16], [7.85, 1.05, 6.77], [8.36, 1.78, 9.51], [10.55, 10.42, 5.54], [10.31, 12.19, 11.46], [6.74, 10.37, 0.98], [1.14, 2.64, 11.56], [9.11, 10.14, 3.17], [2.77, 7.6, 4.04], [5.69, 7.97, 6.01], [6.35, 10.57, 4.59], [3.74, 11.37, 11.25], [4.75, 1.79, 1.16], [7.38, 1.07, 3.84], [11.84, 7.02, 6.01], [1.77, 11.88, 0.9], [8.4, 7.12, 11.68], [5.55, 7.92, 2.98], [7.32, 3.69, 11.79], [8.6, 3.78, 4.19], [5.51, 5.84, 0.91], [3.75, 10.64, 2.45], [2.27, 4.57, 4.33], [5.31, 5.46, 8.78], [11.36, 11.61, 2.27], [8.17, 10.3, 7.01], [7.7, 4.0, 7.33], [1.77, 6.51, 8.51], [3.13, 4.25, 1.28], [1.54, 1.05, 5.2], [10.84, 1.31, 5.45], [0.68, 6.4, 1.16], [11.03, 0.53, 8.35], [1.14, 3.52, 7.34], [4.88, 2.52, 6.78], [4.61, 9.36, 9.13], [1.96, 0.49, 7.97], [6.24, 11.93, 8.95], [10.7, 8.93, 11.64], [10.77, 2.74, 0.74], [1.59, 9.33, 10.77], [4.69, 8.63, 11.98]]}}, "density": {"method": "The volume that VASP's r²SCAN+rVV10 gave after the learned potential's quench.", "known_error": "It was 4% from the measured density (root mean square) in 45 oxide glasses and dense films.", "g_per_cm3": 6.11}, "thermal_conductivity": {"method": "Calculated by the harmonic theory of Allen and Feldman, in r²SCAN+rVV10 without spin, by our plane-wave PAW DFT code. That relaxed the cell's atoms again at its volume, to 0.003 eV/Å, and found its force constants by perturbation theory, at 500 eV and Γ. They were interpolated to 4×4×4 wavevectors, with the long-ranged forces of the Born charges. A mode's diffusivity sums its couplings to the others by the heat flux, and we gave that sum's delta function a Gaussian's standard deviation of 0.72 meV, which is four spacings of the lower half of the modes. The modes have Bose–Einstein statistics, and the structure is frozen at every temperature. Anharmonicity, the long free paths of sound waves, any electrons' heat and a film's interfaces are left out.", "known_error": "It usually reads low, and it failed its check on films. For about 55 bulk oxide glasses at room temperature, it gave a median 0.8 of the measured value, and 0.65 to 1.1 for eight in ten. About a quarter of those were measured as diffusivities, which we multiplied by our own heat capacities. For 19 oxide and nitride films the median was 0.8 too, but that range was 0.5 to 1.6, and it predicted the changes between one laboratory's films no better than assuming none. In–Zn and In–Ga–Zn oxides read 0.45 to 0.75, and no oxide of Hf or Zr could be checked. Other temperatures are nearly unchecked, and the cold values can be much lower still, as Si₃N₄'s was at 100 K.", "at_300_k_w_per_m_k": 0.659, "along_x_y_and_z_at_300_k_w_per_m_k": [0.672, 0.64, 0.667], "by_temperature_w_per_m_k": {"100 K": 0.413, "150 K": 0.525, "200 K": 0.592, "250 K": 0.633, "300 K": 0.659, "400 K": 0.689, "500 K": 0.705, "600 K": 0.714}}, "dielectric_response": {"method": "Perturbation theory in r²SCAN+rVV10 by our DFT code, on a shifted 2×2×2 mesh, with the ions' part from the harmonic modes at Γ. One soft mode can dominate that part in a cell.", "known_error": "These weren't themselves checked against measurements. In 356 oxide cells both constants were a median 2% above those of a method in VASP, whose static constant erred by about 25% against measured oxides. That one was 1.6 to 1.8 times too high for five of nine films with much La or Zr, and only 0.4 to 0.6 of the four highest measured constants, those of Nb₂O₅, SrTa₂O₆, LaLuO₃ and a bismuth borate.", "electronic_dielectric_constant": 4.14, "static_dielectric_constant": 25.0, "mean_born_charges_e": {"Ba": 2.69, "Hf": 4.59, "La": 3.99, "O": -2.64}}, "run_times": ["r²SCAN+rVV10 relaxation, perturbation theory with a field and Allen–Feldman sums in our DFT code (102 atoms): 999 s on 16 vCPUs (AMD EPYC)."]}